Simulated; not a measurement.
{"formula": "Hf3O3N2", "space_group": "Cm", "property": "point defect", "of": {"defect": "O vacancy", "site": ["O", "2a", 0.9054, 0, 0.8198]}, "method": {"name": "DD-RSH-CAM supercell at one k-point, with the atoms held where r²SCAN left them after a search in PBEsol, and corrected for its size", "program": "VASP 6.6.1, with our DFT code for the band gap and the permittivities, and pydefect 0.10.1 for the correction", "known_error": "Seven anion vacancies' levels were 0.2 eV from measured ones on average."}, "notes": ["The remaining notes are on the crystal's structure and ground state.", "The gap in r²SCAN is typically 20 to 30% too narrow, by our tests."], "caution": "The crystal's structure or ground state is in some doubt; see the notes after the results.", "structure": {"cell": {"a": 10.568, "b": 3.988, "c": 10.609, "beta": 90.64}, "sites": [["Hf", "2a", 0, 0, 0], ["Hf", "2a", 0.0063, 0, 0.3844], ["Hf", "2a", 0.055, 0, 0.6908], ["Hf", "2a", 0.6798, 0, 0.1912], ["Hf", "2a", 0.7188, 0, 0.4992], ["Hf", "2a", 0.7263, 0, 0.8844], ["O", "2a", 0.1095, 0, 0.1823], ["O", "2a", 0.5532, 0, 0.0202], ["O", "2a", 0.6149, 0, 0.6883], ["O", "2a", 0.8179, 0, 0.3276], ["O", "2a", 0.9054, 0, 0.8198], ["O", "2a", 0.9073, 0, 0.5551], ["N", "2a", 0.1588, 0, 0.8652], ["N", "2a", 0.1623, 0, 0.5205], ["N", "2a", 0.5637, 0, 0.3606], ["N", "2a", 0.8168, 0, 0.0552]], "relaxed_in": "r²SCAN", "starting_structure": "a calculated one from the Alexandria database"}, "values": {"host_band_gap_eV": 5.36, "stable_charges": [2, 1, 0, -1, -2], "transition_levels": [{"charges": "+2/+1", "above_valence_band_eV": 2.67, "below_conduction_band_eV": 2.69}, {"charges": "+1/0", "above_valence_band_eV": 3.25, "below_conduction_band_eV": 2.11}, {"charges": "0/-1", "above_valence_band_eV": 4.6, "below_conduction_band_eV": 0.76}, {"charges": "-1/-2", "above_valence_band_eV": 4.9, "below_conduction_band_eV": 0.46}]}, "ground_state": {"method": "r²SCAN", "program": "our DFT code", "energy_above_hull_meV_per_atom": 58, "magnetic_order": "none"}, "notes_on_the_results": {"notes": ["Charges from +2 to −2 were calculated, in a supercell of 80 atoms whose images lie 10.6 Å apart. There, at one mean-value k-point, away from Γ, VASP relaxed twelve defect structures with PBEsol, and then, with r²SCAN, the best at each charge that the defect held. A relaxation stops, often at its first step in the second functional, once it is predicted to gain under 4 meV more in the first or 8 meV in the second, and that gain is counted. One that runs out of steps may have up to 50 meV left. The size correction (after Kumagai and Oba) uses a static permittivity of 13 to 22 by axis. Of three sites it is on the one that is lowest at a charge of +2, by 0.82 and 0.97 eV in PBEsol. Its other charges were started only there, and on another site its levels may differ. Of the six sites that O has, only three were calculated.", "VASP then ran DD-RSH-CAM on five of the defect's structures and on the perfect cell, with the atoms held. Those are the states that were stable in r²SCAN or might become so, and the hybrid hasn't tested any other charge. The valence-band top is the perfect cell's highest level, moved by r²SCAN's step from its k-point to the true top, and the gap of 5.4 eV is DD-RSH-CAM's by our DFT code. These values leave out spin–orbit coupling, which narrows the ground state's gap by 0.02 eV. DD-RSH-CAM's share of exact exchange falls from 100% at short range to 20% at long range, which is the inverse of the crystal's electronic permittivity, and is half way between at 0.3 Å. Where a band edge is made of d levels whose shell isn't full, DD-RSH-CAM's gap can be far too wide: by 1 to 3 eV in the monoxides from MnO to NiO (Liu et al., 2020, J. Phys.: Condens. Matter 32, 015502). In our tests it is 0.7 eV too wide in TiO₂, whose shell is empty, and in LiCoO₂, whose cobalt has no moment, it is 6.5 eV where HSE06 gives 4.2.", "As the Fermi level rises through the gap, the defect's charge goes from +2 to +1, then 0, then −1, then −2. (+2/+1) lies 2.67 eV above the valence-band top and 2.69 eV below the conduction-band bottom. (+1/0) lies 3.25 eV above the valence-band top and 2.11 eV below the conduction-band bottom. (0/−1) lies 4.60 eV above the valence-band top and 0.76 eV below the conduction-band bottom. (−1/−2) lies 4.90 eV above the valence-band top and 0.46 eV below the conduction-band bottom.", "Counting from the valence-band top, the study from r²SCAN's energies, in HSE06's gap of 4.5 eV, has (+2/+1) at 2.06 eV; (+1/0) at 2.65 eV; (0/−1) at 3.95 eV; (−1/−2) at 4.26 eV. That puts (+2/+1) 2.48 eV, (+1/0) 1.89 eV, (0/−1) 0.60 eV and (−1/−2) 0.28 eV below HSE06's conduction-band bottom.", "At a charge of +2, its 3 nearest Hf (at first 2.02 to 2.15 Å away) move about 0.25 Å outwards. At a charge of +1, with one unpaired electron and 69% of the atoms' spin on three Hf, its 3 nearest Hf (at first 2.02 to 2.15 Å away) move about 0.15 Å outwards. At a charge of 0, its 3 nearest Hf (at first 2.02 to 2.15 Å away) move by under 0.05 Å on average. At a charge of −1, with one unpaired electron and 71% of the atoms' spin on three Hf, its 3 nearest Hf (at first 2.02 to 2.15 Å away) move about 0.1 Å inwards. At a charge of −2, its 3 nearest Hf (at first 2.02 to 2.15 Å away) move about 0.15 Å inwards.", "The remaining notes are on the crystal's structure and ground state.", "The crystal lies 58 meV per atom above another structure of this formula, one from our own calculations in space group Cmc2_1."]}, "run_times": {"this_property": ["Our DFT code, r²SCAN DFPT permittivity and Born charges with their ground state (16 atoms, 48 k-points, further k-points of its own for the field's response): 47 s on 16 vCPUs (Intel Xeon).", "Our DFT code, RPA@r²SCAN dielectric matrix at one q-point with its ground state (16 atoms, 3 k-points, 933 empty bands, 150 eV screening cutoff): 44 s on 16 vCPUs (Intel Xeon).", "Our DFT code, DD-RSH-CAM single point (16 atoms, 24 k-points): 2.1 min on 16 vCPUs (Intel Xeon).", "Our DFT code, DD-RSH-CAM's screened stand-in single point with band energies (16 atoms, 24 k-points, bands at 5 k-points): 2.2 min on 16 vCPUs (Intel Xeon).", "Our DFT code, r²SCAN single point (16 atoms, 48 k-points): 26 s on 4 vCPUs (Intel Xeon).", "Our DFT code, HSE06 single point with band energies (16 atoms, 24 k-points, bands at 5 k-points): 3.0 min on 16 vCPUs (Intel Xeon).", "Our DFT code, r²SCAN single point with band energies (16 atoms, 96 k-points, bands at 4 k-points): 47 s on 4 vCPUs (Intel Xeon).", "Our DFT code, r²SCAN DFPT Γ-point phonons, permittivity and Born charges with their ground state (16 atoms, 48 k-points, further k-points of its own for the field's response): 94 s on 16 vCPUs (Intel Xeon).", "pydefect, finite-size charge corrections, 18 runs: 2 to 5 s each on 4 vCPUs, summing to 49 s.", "Its runs, timed or not, include those on the perfect crystal, and the semilocal search for the defect's structures."]}}